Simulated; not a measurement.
{"formula": "BSCl", "space_group": "Pnma", "property": "refractive index and optical absorption", "method": {"name": "r²SCAN+rVV10 by independent particles, moved to HSE06's gap, without excitons, local fields, phonons or spin–orbit coupling", "program": "dft", "known_error": "In our tests on 54 crystals with direct gaps over 1.2 eV, it missed the refractive index measured below the gap by 3% on average, while Abbe numbers were about a quarter too high, and absorption near the edge was often only half the measured."}, "notes": ["Local fields would lower the index and the absorption most for light polarised perpendicular to its layers. In our tests on four layered semiconductors, that index less the one within the layers was 0.2 to 0.6 too high, so a large birefringence may be half the real one, and a small one many times too small or of the wrong sign.", "The onsets share the error of HSE06's gap. In our tests on 150 semiconductors to which it gave 1 to 4 eV, HSE06 missed the measured gap by 0.3 eV on average, and was up to about 1 eV too narrow in ionic ones.", "The remaining notes are on the crystal's structure and ground state.", "The gap in r²SCAN+rVV10 is typically 20 to 30% too narrow, by our tests."], "structure": {"cell": {"a": 12.79, "b": 3.121, "c": 5.221}, "sites": [["B", "4c", 0.2076, 0.25, 0.1754], ["S", "4c", 0.2116, 0.25, 0.7951], ["Cl", "4c", 0.073, 0.25, 0.2629]], "relaxed_in": "r²SCAN+rVV10", "starting_structure": "a calculated one from the Alexandria database"}, "values": {"refractive_index_at_long_wavelengths": 2.12, "electronic_permittivity": 4.48, "refractive_index_at_589_nm": 2.17, "refractive_index_at_589_nm_by_polarisation": {"along a": 2.11, "along b": 2.17, "along c": 2.22}, "birefringence_at_long_wavelengths": 0.095, "birefringence_at_589_nm": 0.112, "abbe_number": 30, "onset_of_direct_absorption_at_1_per_μm_eV": 3.89, "onset_above_band_gap_eV": 0.06, "onset_of_direct_absorption_at_10_per_μm_eV": 5.39, "direct_absorption_at_589_nm_per_μm": 0, "efficiency_of_an_ideal_solar_cell_0.5_μm_thick_by_direct_absorption_percent": 0.1}, "ground_state": {"method": "r²SCAN+rVV10", "program": "dft", "energy_above_hull_meV_per_atom": 35, "magnetic_order": "none"}, "notes_on_the_results": {"notes": ["Every transition is moved up by 0.84 eV, which makes the least direct gap 3.83 eV, as in HSE06. That is also its band gap.", "The transition across r²SCAN+rVV10's least direct gap, at Γ, is forbidden or nearly so: its Kane energy 2|p|²/m is under 0.01 eV. The first transition at that point whose mean Kane energy is 1 eV or more lies 1.86 eV higher.", "Some polarisation reaches 1 per μm at 3.86 eV, and at 5.22 eV all of them do, a spread of 1.36 eV. By axis, it is first reached at 4.88 eV along a, 3.86 eV along b and 5.22 eV along c.", "Up to 11 eV, the mean ε₂, smoothed by 0.1 eV, has peaks of 8.7 at 7.8 eV and 6.8 at 8.9 eV."]}, "run_times": {"this_property": ["HSE06 single point with band energies (12 atoms, 64 k-points, bands at 2 k-points): 16 s on 16 vCPUs (Intel Xeon).", "r²SCAN+rVV10 single point with independent-particle optics (12 atoms, 100 k-points, 50-point k-mesh for the optics, 75 bands, k·p interpolation between the k-points): 65 s on 4 vCPUs (Intel Xeon).", "r²SCAN+rVV10 single point with independent-particle optics (12 atoms, 100 k-points, 1 k-point for the optics, 21 empty bands): 18 s on 4 vCPUs (Intel Xeon).", "Together these used 9.8 vCPU-minutes."]}}